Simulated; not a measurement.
{"formula": "Ti7Zn3", "space_group": "C2/m", "property": "electric field gradients and quadrupole couplings", "method": {"name": "r²SCAN", "program": "dft", "known_error": "In our tests on 74 crystals, none a known magnet or with a U, 83 quadrupole couplings lay typically 10% from the measured ones, but small ones can be far off, and in four salts with nearly degenerate d orbitals Fe's Mössbauer splittings were mostly 1.6 to 3 times too large."}, "notes": ["The gradients are for atoms at rest. Vzz is the tensor's principal value of largest size. A coupling is the size of eQVzz/h, for the isotope's tabulated quadrupole moment Q (Stone, IAEA, INDC(NDS)-0833, 2021). A site's number counts its element's sites in the structure's order.", "The gradients are those of the magnetic state, whose order, uneven filling of the orbitals or slight distortion can give a site a gradient or an asymmetry that the structure's symmetry forbids. Where it makes a site's atoms differ, the largest is given. An NQR line leaves out the hyperfine field of that order, which would split it.", "The remaining notes are on the crystal's structure and ground state.", "r²SCAN can give a metal moments that are too large, or that the real one lacks, and can choose the wrong order."], "caution": "Some of these results are doubtful; see the notes after them.", "structure": {"cell": {"a": 14.331, "b": 4.004, "c": 5.666, "beta": 98.29}, "sites": [["Ti", "2a", 0, 0, 0], ["Ti", "4i", 0.2008, 0, 0.5859], ["Ti", "4i", 0.3985, 0, 0.2141], ["Ti", "4i", 0.4035, 0, 0.7154], ["Zn", "2c", 0, 0, 0.5], ["Zn", "4i", 0.2016, 0, 0.0881]], "relaxed_in": "r²SCAN", "starting_structure": "a calculated one from the Alexandria database"}, "values": {"sites": {"Ti1": {"Vzz_1e21_V_per_m2": 1.14, "asymmetry": 0.0, "isotope": "49Ti", "quadrupole_coupling_size_MHz": 6.78, "highest_NQR_line_MHz": 1.45}, "Ti2": {"Vzz_1e21_V_per_m2": 0.72, "asymmetry": 0.96, "isotope": "49Ti", "quadrupole_coupling_size_MHz": 4.27, "highest_NQR_line_MHz": 0.824}, "Ti3": {"Vzz_1e21_V_per_m2": -1.74, "asymmetry": 0.07, "isotope": "49Ti", "quadrupole_coupling_size_MHz": 10.4, "highest_NQR_line_MHz": 2.23}, "Ti4": {"Vzz_1e21_V_per_m2": -2.49, "asymmetry": 0.16, "isotope": "49Ti", "quadrupole_coupling_size_MHz": 14.9, "highest_NQR_line_MHz": 3.18}, "Zn1": {"Vzz_1e21_V_per_m2": 1.11, "asymmetry": 0.5, "Vzz_axis": "at 69° to its shortest bond (to Ti)", "isotope": "67Zn", "quadrupole_coupling_size_MHz": 3.28, "highest_NQR_line_MHz": 0.941}, "Zn2": {"Vzz_1e21_V_per_m2": -2.23, "asymmetry": 0.09, "Vzz_axis": "at 87° to its shortest bond (to Zn)", "isotope": "67Zn", "quadrupole_coupling_size_MHz": 6.59, "highest_NQR_line_MHz": 1.97}}}, "ground_state": {"method": "r²SCAN", "program": "dft", "energy_above_hull_meV_per_atom": 38, "magnetic_order": "antiferromagnetic"}, "notes_on_the_results": {"notes": ["At Ti1, Ti2, Ti3 and Ti4, a coarser mesh of k-points may change the gradient by up to a quarter, or by 0.04 × 10²¹ V/m² where it is small.", "Where the asymmetry is near 1, Vzz's sign and axis say little."]}, "run_times": {"this_property": ["r²SCAN single point with electric field gradients, 2 runs (20 atoms, spin-polarised): 3.6 min (288 k-points) and 5.5 min (648 k-points) on 16 vCPUs (AMD EPYC)."]}}